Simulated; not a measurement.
{"formula": "NaBiMnCl6", "space_group": "P-31c", "property": "band gap and magnetic moments under pressure", "method": {"name": "r²SCAN+U+rVV10 (U = 1.7 eV on Mn), from cells of slightly less and more volume with the shape and atoms relaxed, at 0 K", "program": "dft", "known_error": "In our tests of r²SCAN on nine mostly stiff crystals without moments, the gap's dE/d ln V was on average 1.0 eV from the measured one and its dE/dP 7 meV per GPa, though a soft crystal's error per GPa can be many times that, and those tests say nothing of a magnet's slopes."}, "notes": ["The slopes leave out spin–orbit coupling, which can change them.", "The remaining notes are on the crystal's structure and ground state.", "In our tests on five chlorides and bromides, the gap in r²SCAN with a U was up to 1.5 eV too narrow.", "With spin–orbit coupling a gap in r²SCAN+U+rVV10 is usually too narrow, so it needn't be nearer the real one than the gap without.", "r²SCAN+U+rVV10 can choose the wrong magnetic order, or give one to a crystal that really has none."], "caution": "Some of these results are doubtful; see the notes after them.", "structure": {"cell": {"a": 6.705, "c": 12.001}, "sites": [["Na", "2b", 0, 0, 0], ["Bi", "2c", "1/3", "2/3", 0.25], ["Mn", "2d", "2/3", "1/3", 0.25], ["Cl", "12i", 0.0203, 0.3602, 0.6277]], "relaxed_in": "r²SCAN+U+rVV10 (U = 1.7 eV on Mn)", "starting_structure": "a calculated one from the Alexandria database"}, "values": {"gap_slope_with_pressure_meV_per_GPa": -11.8, "gap_slope_with_log_volume_eV": 0.29, "least_direct_gap_slope_with_log_volume_eV": 0.29, "log_moment_slope_with_log_volume": 0.01, "hydrostatic_bulk_modulus_GPa": 24.7}, "ground_state": {"method": "r²SCAN+U+rVV10", "program": "dft", "energy_above_hull_meV_per_atom": 0, "band_gap_eV": 3.98, "band_gap_with_spin_orbit_eV": 3.07, "magnetic_order": "antiferromagnetic", "kind_of_order_is_decided_in_this_method": false}, "notes_on_the_results": {"notes": ["With 2% less and more volume (steps of 0.02 in ln V), and the shape and atoms relaxed, in the same magnetic order, the pressure changes by +0.52 and −0.47 GPa, which is a bulk modulus of 24.7 GPa. Each 1% of volume changes a by 0.21% and c by 0.59%.", "The r²SCAN+U+rVV10 gap changes by −5 meV when squeezed and by +7 meV when stretched, so dE/d ln V is 0.29 eV and dE/dP is −11.8 meV per GPa.", "The gap stays direct, so the least direct gap has nearly the same slope.", "The integral of the spin density's size, which is 0.56 μB per atom, changes by −0.02% when squeezed and by +0.02% when stretched, so d ln m/d ln V is 0.01.", "A slope of under 1 eV in the volume is within the method's error, so even its sign is unsure.", "The remaining notes are on the crystal's structure and ground state.", "The magnetic order is undecided, since the lowest states are too close to rank with confidence.", "The gap depends on the order: in r²SCAN+U+rVV10 and on the same k-points, another state, with a net moment of 5.0 μB per formula unit, has a gap that is 0.06 eV narrower."]}, "run_times": {"this_property": ["r²SCAN+U+rVV10 relaxation in a fixed cell, 5 runs (18 atoms, 108 k-points, spin-polarised): from 23 s (1 step) to 59 s (4 steps) on 16 vCPUs (Intel Xeon), summing to 3.6 min.", "r²SCAN+U+rVV10 single point with band energies, 3 runs (18 atoms, 108 k-points, bands at 18 k-points, spin-polarised): 27 to 37 s each on 16 vCPUs (Intel Xeon), summing to 92 s.", "Together these used 83 vCPU-minutes."]}}